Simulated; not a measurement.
{"formula": "Ag7NiF12", "space_group": "R-3", "property": "core-level shift in X-ray photoemission", "of": {"line": "Ni 2p", "reference": "NiAl, in space group 221"}, "method": {"name": "r²SCAN without a U or spin–orbit coupling, with a core electron lifted to the Fermi level on one atom in a supercell of 40 atoms, and the valence electrons relaxed (ΔSCF). Our own script subtracts the reference crystal's result", "program": "VASP 6.6.1", "known_error": "Our only tests on magnets were ten lines of Fe, Co, Ni, NiO, Co₃Sn₂S₂, CuBi₂O₄ and VN (to which r²SCAN gives moments), of which divalent Cu's lay 1.5 eV below the measured one, and the others from 0.7 below to 0.4 above, while in ionic oxides without moments most lines were about 1 eV too high."}, "notes": ["A positive shift is a higher binding energy than the reference's. The initial-state part is from the level's depth in the ground state, and the screening part is positive where the hole is screened less well than in the reference. Satellites, vibrations and surfaces are left out.", "The level's depth is from the crystal's own cell, and the screening part from two runs of the supercell with the same settings, with the hole and without. There the hole's atom is a species of its own, and the others may have softer PAW files.", "The reference was calculated at its measured structure.", "The remaining notes are on the crystal's structure and ground state.", "r²SCAN+U can choose the wrong magnetic order, or give one to a crystal that really has none."], "caution": "Some of these results are doubtful; see the notes after them.", "structure": {"cell": {"a": 15.493, "c": 5.869}, "sites": [["Ag", "3a", 0, 0, 0], ["Ag", "18f", 0.076, 0.2454, 0.5053], ["Ni", "3b", 0, 0, 0.5], ["F", "18f", 0.0467, 0.6031, 0.0202], ["F", "18f", 0.0458, 0.9247, 0.6967]], "relaxed_in": "r²SCAN+U (U = 2.4 eV on Ni)", "starting_structure": "a calculated one from the Alexandria database"}, "values": {"binding_energy_from_the_fermi_level_eV": 853.27, "binding_energy_shift_eV": 0.47, "initial_state_part_eV": -0.58, "screening_part_eV": 1.04, "counted_from": "the Fermi level", "reference_counted_from": "the Fermi level"}, "ground_state": {"method": "r²SCAN+U", "program": "our DFT code", "energy_above_hull_meV_per_atom": 93, "magnetic_order": "ferromagnetic"}, "notes_on_the_results": {"notes": ["The spins were started in the crystal's ferromagnetic order, but without its U. The reference, NiAl, is calculated with no moments allowed, so any shift includes what the moments themselves do. The calculated moment on Ni, if it is real, would split the line into a multiplet. That is left out, since the level is averaged over both spins, so a spectrum's tallest peak may lie elsewhere. The hole changes its atom's valence moment from 1.8 to 0.8 μB. A real line then has satellites, and this is the energy of its best screened part.", "A magnetic oxide or halide that has no gap here may be a false metal, whose orbitals can rearrange throughout the supercell once the hole lowers the symmetry, and so make the hole too cheap. A cell of 20 atoms gives the same cost within 0.1 eV, which shows no sign of such a rearrangement. It doesn't tell whether the real crystal has a gap.", "The remaining notes are on the crystal's structure and ground state.", "The ground state's Fermi level lies about 0.6 eV below a gap of about 1.5 eV, with 3 holes between them for every 20 atoms.", "The crystal comes out as a metal with its U, which suits insulators: a U favours moments, and an order of charges or orbitals that would open a gap can be missed."]}, "run_times": {"this_property": ["VASP, r²SCAN ground state with its core levels, 2 runs: 33 s (2 atoms, 8,788 k-points) and 3.3 h (20 atoms, 250 k-points, spin-polarised) on 16 vCPUs.", "VASP, r²SCAN ΔSCF core-level binding energy from a ground state and a core-hole run, 3 runs: from 3.7 min (32 atoms, 4×4×4 k-mesh) to 2.8 h (40 atoms, 28 k-points, spin-polarised) on 16 vCPUs (AMD EPYC), summing to 4.1 h.", "Together these used 119 vCPU-hours.", "Its runs, timed or not, include those on its reference."]}}